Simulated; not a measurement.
{"step": "Ta(N(CH3)2)2* + H* → Ta(N(CH3)2)* + HN(CH3)2*", "face": "TaSi₂(10-12)", "about": "Part of a network of reactions for the thermal atomic layer deposition of TaSi2 on itself. The slab was cut from the crystal at rev-vdW-DF2's lattice (a = 4.800, c = 6.586 Å), and is 7.6 Å thick, with its lowest 52% of atoms held and Si outermost. In rev-vdW-DF2 it had the lowest surface energy of 24 endings of 6 low-index faces that aren't polar, each in its smallest cell, at chemical potentials midway between those of the film's equilibria with its two neighbouring solids. In rev-vdW-DF2's tests of this slab with Cl, CO and an adatom, a finer k-mesh than the energies' moved an energy of adsorption by up to 0.009 eV (0.6%), a wider cell (where the site was the same) by 0.01 eV (0.7%), and more held layers by 0.06 eV (3.8%), where the percentages are of those energies' mean size.", "method": "Plane-wave PAW DFT in our DFT code. rev-vdW-DF2 made the structures and vibrations, from starts that learned potentials proposed, and r²SCAN+rVV10, optB88-vdW and RPBE are single points on those structures. optB88-vdW is close kin to rev-vdW-DF2, so their agreement shows little, and RPBE has no dispersion, so it binds large fragments too weakly. A star marks what is adsorbed. Each fragment is alone in its cell on a clean face, where a film that grows is crowded and rough. Energies are electronic, with no zero-point energy unless they say so. The slab is Ta27Si60, with its lowest 45 atoms held, in a cell of 1.53 nm² by 25 Å, with a dipole correction. Its k-mesh is 2×2 shifted for structures and 3×3 shifted for energies, which are extrapolated from a Gaussian smearing of 0.2 eV. Each energy had a search for lower electronic states. rev-vdW-DF2's also tested for a magnet, and the other methods have spin only where it found one. Wavenumbers are with the slab held still, so by the reduced mass the stretch of a bond to one of its atoms is too low, by up to about half where that atom is much the lighter. Reactants and products are each at their lowest found, and apart, from runs that aren't among those timed here. Atoms count as bonded within 1.22 times the sum of their covalent radii plus 0.1 Å, and hollows of different stacking aren't told apart.", "search": "The learned potential PET-MAD began 36 scans and 80 guesses with the bonds half made, and refined the lowest, which it also tried at 24 other places. Another learned potential climbed from 32 copies of the lowest tops. DFT tried 3 of the lowest paths, and a lower one may exist. Moves between sites and conformers are taken to be faster than the step. One calculator jumped between all these structures, which is the likely cause of any warning on its trajectory's energy.", "known_errors": ["Against 15 barriers of small molecules on Ru, Rh, Ir and NiAl, derived from measurements (three are those of functionals that match molecular beams, one of them RPBE), the mean absolute error was 0.41 eV (46% of the mean size) in rev-vdW-DF2, 0.50 (55%) in r²SCAN+rVV10, 0.35 (39%) in optB88-vdW and 0.16 (18%) in RPBE. On average rev-vdW-DF2 put the 7 from the gas 0.56 eV (77%) too low, the 5 splittings on the surface 0.29 eV (31%) too low and the 3 recombinations 0.28 eV (22%) too high. In rev-vdW-DF2, 29 differences between them of over 0.2 eV (0.87 on average) were 58% off, and 86% had the right sign. So rev-vdW-DF2 missed our pass mark (0.2 eV and 25%, with differences under 50% off and 85% right in sign). RPBE met it. Trends between faces are barely tested. No measured case had a halogen, a precursor or a large ligand, or was on Mo or a silicide.", "In all 26 whole reactions that were checked against tabulated enthalpies (of metal halides, carbonyls and RuO₄), all four methods put the way from the gaseous precursor to the film too far uphill, by a mean 1.6 to 1.9 eV a molecule (47% to 57% of the mean size). Their spread doesn't show this error, and how it's shared among the steps is unknown.", "A random 162 steps were searched again on PET-MAD alone, about three times as hard and from another seed. In rev-vdW-DF2 its top was over 0.1 eV lower (about 14% of a typical barrier) in 24, and that much higher in 11. Only 10 of the lower ones were converged saddles that lead to the products, and those were at most 0.5 eV lower.", "As a test of the program alone, VASP made r²SCAN+rVV10 single points on the same structures for 1099 steps of smaller fragments without spin. Its barriers differed from our DFT code's by a mean 0.004 eV (0.6% of their mean size), and by at most 0.03."], "outcome": "The top is a saddle that was converged on DFT's forces, with a negative curvature along its mode. DFT relaxations from its two sides gave the structures before and after it. Those could stop at 0.05 eV/Å, so either may be a shelf and no true minimum.", "top_above_the_reactants_eV": {"rev-vdW-DF2": 1.28, "r²SCAN+rVV10": 1.38, "optB88-vdW": 1.25, "RPBE": 1.11, "range": "0.27 eV, 22% of their mean size (0.13 eV without RPBE)"}, "reaction_energy_eV": {"rev-vdW-DF2": 0.39, "r²SCAN+rVV10": 0.41, "optB88-vdW": 0.42, "RPBE": 0.05, "range": "0.37 eV, 117% of their mean size (0.03 eV without RPBE)", "signs": "agree"}, "rates": {"about": "By transition-state theory, at kT/h over the highest in free energy of the top and the two sides, with no tunnelling, diffusion or count of equivalent paths. Where two fragments meet, a constant is per site, and is to be multiplied by both coverages. The adsorbate's atoms vibrate harmonically on a rigid slab, with imaginary modes and those under 50 cm⁻¹ raised to that, which understates the entropy of what is loosely bound.", "°C": [200, 300, 400], "forward": {"rev-vdW-DF2_zero_point_change_to_the_top_eV": -0.08, "rev-vdW-DF2_prefactor_over_the_top_at_300_°C_per_s": "4.8e+13", "log10_rate_constant_per_s": {"rev-vdW-DF2": [0.8, 3.1, 4.8], "r²SCAN+rVV10": [-0.3, 2.2, 4.0], "optB88-vdW": [1.1, 3.4, 5.0], "RPBE": [2.6, 4.6, 6.0], "range": [2.9, 2.4, 2.0], "range_without_RPBE": [1.4, 1.2, 1.0]}}, "backward": {"rev-vdW-DF2_zero_point_change_to_the_top_eV": -0.24, "rev-vdW-DF2_prefactor_over_the_top_at_300_°C_per_s": "2.4e+12", "log10_rate_constant_per_s": {"rev-vdW-DF2": [5.4, 6.7, 7.6], "r²SCAN+rVV10": [4.5, 5.9, 7.0], "optB88-vdW": [6.0, 7.2, 8.0], "RPBE": [3.4, 5.1, 6.2], "range": [2.6, 2.1, 1.8], "range_without_RPBE": [1.5, 1.3, 1.0]}}}, "in_rev-vdW-DF2": {"apart": {"Ta(N(CH3)2)2*": "Ta to 5 Si and 2 Ta; N to 1 Si", "H*": "H to 1 Si and 1 Ta", "Ta(N(CH3)2)*": "Ta to 5 Si and 2 Ta", "HN(CH3)2*": "N to 1 Si"}, "along_the_path": {"before": {"eV_against_the_top_on_the_structures_mesh": -0.67, "parting_Ta1–N6_Å": 2.3, "forming_N6–H20_Å": 3.52, "bonded": "Ta to 5 Si and 2 Ta; N to 1 Si; H to 1 Si"}, "top": {"eV_against_the_top_on_the_structures_mesh": 0.0, "parting_Ta1–N6_Å": 3.64, "forming_N6–H20_Å": 1.59, "bonded": "Ta to 5 Si and 2 Ta; N to 1 Si; H to 1 Si"}, "after": {"eV_against_the_top_on_the_structures_mesh": -0.72, "parting_Ta1–N6_Å": 3.68, "forming_N6–H20_Å": 1.04, "bonded": "Ta to 5 Si and 2 Ta; N to 1 Si"}}, "at_the_top": {"bonds_to_the_slab_Å": {"Ta1–Si(s)": [2.56, 2.58, 2.64, 2.67, 2.73], "Ta1–Ta(s)": [3.16, 3.21], "N6–Si(s)": [1.85], "H20–Si(s)": [1.65]}, "own_bonds_Å": {"C2–N6": 1.46, "N6–C7": 1.47, "Ta1–N15": 2.0, "C11–N15": 1.46, "N15–C16": 1.46}, "bader_charge_e": -0.13, "bader_charges_e": {"Ta1": 1.17, "C2": 0.32, "N6": -1.28, "C7": 0.31, "C11": 0.34, "N15": -1.14, "C16": 0.32}, "work_function_eV": {"clean": 4.94, "with_it": 4.02}, "d_band_centre_of_the_bonded_atoms_when_clean_eV": 0.62, "largest_move_of_a_slab_atom_Å": 0.36, "wavenumbers_cm-1": "828i 40 50 55 82 89 98 121 129 141 159 174 188 204 242 256 269 290 325 394 496 527 698 899 934 1028 1032 1055 1061 1103 1110 1121 1138 1211 1232 1234 1382 1385 1408 1412 1414 1417 1427 1430 1430 1435 1449 1454 2872 2877 2894 2900 2916 2922 2951 2956 2981 2993 3000 3016", "structure_Å": "Ta1 0.00 0.00 0.90; C2 -1.43 3.14 2.72; H3 -1.90 3.95 3.30; H4 -1.01 2.39 3.42; H5 -0.61 3.57 2.13; N6 -2.43 2.54 1.83; C7 -3.57 1.99 2.56; H8 -4.00 2.76 3.23; H9 -4.35 1.66 1.86; H10 -3.27 1.12 3.18; C11 1.41 0.25 3.67; H12 1.06 0.92 4.49; H13 1.94 -0.60 4.13; H14 2.13 0.82 3.05; N15 0.29 -0.21 2.87; C16 -0.69 -0.92 3.68; H17 -1.08 -0.27 4.49; H18 -1.54 -1.26 3.07; H19 -0.24 -1.81 4.16; H20 -3.13 3.68 0.98; Si(s) -0.22 0.19 -1.67; Ta(s) 0.56 2.69 -0.75; Ta(s) -2.60 -0.74 -0.73; Si(s) 1.64 -1.40 -0.68; Si(s) 2.29 0.93 -0.02; Si(s) -0.78 -2.44 -0.02; Si(s) -1.89 1.63 0.31; Si(s) -3.22 4.62 -0.38"}}, "run_times": ["a search for a fragment's poses with the learned potential PET-MAD (106 atoms): 951 s on 16 vCPUs (Intel Xeon).", "a search for a step's saddles with the learned potential PET-MAD (107 atoms): 4,917 s on 16 vCPUs (Intel Xeon).", "rev-vdW-DF2 search for a saddle and its ends in our DFT code, with the learned potential PET-MAD choosing the steps, 2 runs (107 atoms): 1,328 to 2,977 s each on 16 vCPUs (AMD EPYC, Intel Xeon).", "rev-vdW-DF2 relaxation of a slab in our DFT code (87 atoms): 36 s on 16 vCPUs (AMD EPYC).", "rev-vdW-DF2 single point on a slab in our DFT code, with a search for lower electronic states, 3 runs (87 to 107 atoms): 24 to 881 s each on 16 vCPUs (AMD EPYC, Intel Xeon).", "r²SCAN+rVV10 single point on a slab in our DFT code, with a search for lower electronic states, 2 runs (87 to 107 atoms): 135 to 229 s each on 16 vCPUs (AMD EPYC).", "optB88-vdW single point on a slab in our DFT code, with a search for lower electronic states, 2 runs (87 to 107 atoms): 43 to 125 s each on 16 vCPUs (AMD EPYC).", "RPBE single point on a slab in our DFT code, with a search for lower electronic states, 2 runs (87 to 107 atoms): 48 to 105 s each on 16 vCPUs (AMD EPYC).", "searches for saddles and their ends with a learned potential, and not DFT (107 atoms): 12 s on one shared H100.", "rev-vdW-DF2 force constants of an adsorbate by finite differences in our DFT code, 4 runs (107 atoms): 897 to 2,901 s each on 16 vCPUs (AMD EPYC, Intel Xeon)."]}